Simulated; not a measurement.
{"formula": "TlCuMnSe2", "space_group": "I-4m2", "property": "altermagnetism and spin splitting", "method": {"name": "r²SCAN", "program": "dft", "known_error": "Its classing of a given order agreed with a second analysis for all 137 antiferromagnets in our tests, so it is as sure as the calculated order and structure."}, "notes": ["In the calculated order, spins are opposed in all of the Mn–Mn pairs at 4.05 Å and in none at 5.73 Å. The real crystal's pattern can be another.", "The values leave out spin–orbit coupling.", "The remaining notes are on the crystal's structure and ground state.", "With spin–orbit coupling a gap in r²SCAN is usually too narrow, so it needn't be nearer the real one than the gap without.", "r²SCAN can choose the wrong magnetic order, or give one to a crystal that really has none."], "caution": "The crystal's structure or ground state is in some doubt; see the notes after the results.", "values": {"is_altermagnet": false, "largest_spin_moment_within_a_sphere_μB": 4.06}, "structure": {"cell": {"a": 4.048, "c": 13.956}, "sites": [["Tl", "2a", 0, 0, 0], ["Cu", "2c", 0, 0.5, 0.25], ["Mn", "2d", 0, 0.5, 0.75], ["Se", "4e", 0, 0, 0.357]], "relaxed_in": "r²SCAN", "starting_structure": "a calculated one from the Materials Project"}, "ground_state": {"method": "r²SCAN", "program": "dft", "energy_above_hull_meV_per_atom": 0, "magnetic_order": "antiferromagnetic"}, "notes_on_the_results": {"notes": ["It isn't an altermagnet, since a translation takes one spin's atoms to the other's, which makes the two spins' bands the same at every k-point. None of the orders that were searched is one.", "The remaining notes are on the crystal's structure and ground state.", "Without a U, the gap in r²SCAN of a compound with moments on an open d shell can be several times too narrow."]}}